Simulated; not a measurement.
{"formula": "Ti5Ta5Mo2", "space_group": "C2/m", "property": "orbital make-up of the electronic states", "method": {"name": "r²SCAN, with Löwdin's projections of the states", "program": "our DFT code", "known_error": "In our tests on 61 crystals, our DFT code and VASP agreed within 0.05 eV on a centre and 1 point on a share nine times in ten, but another choice of orbitals often changes a share by 10 to 60% of itself, and typically moves a centre by 0.1 eV, or by 0.3 for an early metal's d and 0.7 for a metal's p."}, "notes": ["Our DFT code projects the states on free atoms' orbitals, made orthogonal by Löwdin's method, and our own script averages over energy, so counts and shares are approximate.", "A shell's centre is the mean energy of the middle 80% of its filled states, over all its element's atoms, and its marks are the means around their 10% and 90% points. Its count includes its share of the bonds, so a formally empty shell has one too.", "Energies are from the Fermi level, and states are counted down to −17 eV. A shell may have gaps between its marks, so its centre is a mean and needn't be a level. Weight in a distant band can pull a mark far out, and the centre too.", "Densities of states are of both spins, and are converged to about 5%, except beside narrow peaks and in dips. Those at the Fermi level are averaged over about 0.1 eV, so beside a steep edge they take in its tail.", "The rest of the states lies in shells that aren't named, such as most elements' outer s, or in no orbital, as between the atoms. Most metals' empty p shells aren't projected on, so their neighbours' counts and shares take in part of that weight.", "These states are calculated without spin–orbit coupling, which would split Ta 5d."], "structure": {"cell": {"a": 13.729, "b": 4.58, "c": 7.942, "beta": 124.59}, "sites": [["Ti", "2a", 0, 0, 0], ["Ti", "4i", 0.1707, 0, 0.848], ["Ti", "4i", 0.2541, 0, 0.2699], ["Ta", "2d", 0, 0.5, 0.5], ["Ta", "4i", 0.0905, 0, 0.4306], ["Ta", "4i", 0.3448, 0, 0.6917], ["Mo", "4i", 0.4132, 0, 0.0833]], "relaxed_in": "r²SCAN", "starting_structure": "a calculated one from the Alexandria database"}, "values": {"filled_shells": {"Ti 3d": {"electrons_per_atom": 2.8, "centre_eV": -1.33, "lower_mark_eV": -3.1, "upper_mark_eV": -0.2}, "Ta 5d": {"electrons_per_atom": 4.1, "centre_eV": -1.78, "lower_mark_eV": -3.5, "upper_mark_eV": -0.4}, "Mo 4d": {"electrons_per_atom": 5.5, "centre_eV": -1.7, "lower_mark_eV": -3.3, "upper_mark_eV": -0.5}}, "states_at_the_fermi_level_per_eV_per_atom": 1.19, "mean_states_per_eV_per_atom_in_ranges_from_the_fermi_level": {"−1.5 to 0 eV": 1.49, "−0.3 to 0 eV": 1.25, "0 to 0.3 eV": 1.19, "0 to 1.5 eV": 0.8}, "shares_at_the_fermi_level_percent": {"Ti 3d": 45, "Ta 5d": 29, "Mo 4d": 9, "the rest": 17}, "states_at_the_fermi_level_per_eV_per_atom_of_its_element": {"Ti 3d": 1.29, "Ta 5d": 0.82, "Mo 4d": 0.66}}, "ground_state": {"method": "r²SCAN", "program": "our DFT code", "energy_above_hull_meV_per_atom": 68, "magnetic_order": "none"}, "notes_on_the_results": {"notes": ["Within 1.5 eV of the Fermi level the density of states, per eV and atom and averaged over about 0.1 eV, is highest (1.84) at −1.40 eV. It stays above half of that from −1.68 to +0.62 eV, which reaches beyond those 1.5 eV. Within 1.5 eV of the Fermi level it is lowest (0.40) at +1.30 eV."]}, "run_times": {"this_property": ["Our DFT code, r²SCAN single point with density of states (12 atoms, 9×9×9 k-mesh, 17×17×17 k-mesh for the density of states): 2.0 min on 16 vCPUs (AMD EPYC)."]}}